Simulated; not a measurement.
{"formula": "Y3Co4Al4", "space_group": "I-43m", "property": "magnetic ground state among collinear orders", "method": {"name": "r²SCAN", "program": "dft", "known_error": "On metals of V to Ni other than oxides and halides in our tests, it told rightly whether a magnet has a net moment or is an antiferromagnet in 82 of 96, made strong magnets' net moments 14% too large on average, and gave moments to 13 of 22 that have no magnetic order. Its competing phases and elements may have used any of our builds. Put on one zero, their energies agreed within 0.13 meV per atom in nine of ten, but about one magnetic run in fifty ended in another state."}, "notes": ["The moments are spins alone, and a site's is that within a sphere whose radius is about 0.4 of its atom's shortest bond.", "r²SCAN puts the magnetic metals Cr, Fe and Co too low in energy beside many of their compounds, so one that has been made can seem unstable, most of all where that element is among its competing phases.", "Plain r²SCAN's moments in the antiferromagnetic metals that we tested were about right where the measured ones are large, but 1 to 2 μB too high where those are about 2 μB or less. Plain r²SCAN also gives moments, small or large, to many metals that have no magnetic order."], "caution": "Some of these results are doubtful; see the notes after them.", "structure": {"cell": {"a": 7.281}, "sites": [["Y", "6b", 0, 0.5, 0.5], ["Co", "8c", 0.1203, 0.1203, 0.1203], ["Al", "8c", 0.3028, 0.3028, 0.3028]], "relaxed_in": "r²SCAN", "starting_structure": "a calculated one from the Alexandria database"}, "values": {"magnetic_order": "antiferromagnetic", "kind_of_order_is_decided_in_this_method": true, "net_moment_μB_per_formula_unit": 0.0, "site_moments_μB": {"Co": [0.91, -0.91, 0.59, -0.59]}, "list_of_orders": [{"order": "the ground state's order (spins opposed in 2/3 of the Co–Co pairs at 2.46 Å and half at 4.50 Å)", "energy_meV_per_magnetic_atom": -4.3}, {"order": "spins opposed in all of the Co–Co pairs at 2.46 Å and none at 4.50 Å (0.7 μB on only half of the Co)", "energy_meV_per_magnetic_atom": -3.3}, {"order": "spins opposed in 2/3 of the Co–Co pairs at 2.46 Å and 1/3 at 4.50 Å (0.4 μB on Co)", "energy_meV_per_magnetic_atom": -1.1}, {"order": "no moments", "energy_meV_per_magnetic_atom": 0}]}, "ground_state": {"method": "r²SCAN", "program": "dft", "energy_above_hull_meV_per_atom": 67}, "notes_on_the_results": {"notes": ["By their coarse meshes of k-points, the list's energies can be several meV off.", "Spins are opposed in 2/3 of the Co–Co pairs at 2.48 Å. The spins form alternating (110) layers, 1.2 to 2.7 Å apart. DFT often gives a metal weak moments that the real one lacks, so this one's may not be real.", "This is the lowest state found from nine collinear starts. The list's distances and energies, per Co, are from rougher runs with fewer k-points, on the structure relaxed from parallel spins. With the two compared states relaxed and with the full k-points, this state lies 9.0 meV per Co below the state without moments.", "In its magnetic order, a distortion strains the crystal by up to 0.7% and shifts atoms by up to 0.03 Å, which is averaged out in the structure that is given."]}}